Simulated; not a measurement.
{"formula": "Mg2Co3Ge", "space_group": "P6_3/mmc", "property": "relaxed structure and formation energy", "method": {"name": "r²SCAN", "program": "dft", "known_error": "On magnetic metals in our tests, it missed measured formation enthalpies by 0.08 eV per atom and volumes by 2% on average. Its competing phases and elements may have used any of our builds. Put on one zero, their energies agreed within 0.13 meV per atom in nine of ten, but about one magnetic run in fifty ended in another state."}, "notes": ["A learned potential took the relaxation's first steps, and DFT finished it. No distortion of lower symmetry was looked for, except any that an order of spins or orbitals brings, so the crystal may be unstable against one.", "The hull is built from a list of measured and predicted phases of these elements, in the same method. Most of those were relaxed by a learned potential and then loosely by DFT, which in a few left the potential's cell as it was.", "In our tests the cohesive energies of 22 transition metals missed by 0.4 eV per atom on average, and a compound carries its elements' errors in proportion.", "The states at the Fermi level are averaged over about 0.1 eV.", "The formation energy is relative to hcp Mg, ferromagnetic fcc Co (lower in r²SCAN than its usual form) and diamond Ge.", "r²SCAN puts the magnetic metals Cr, Fe and Co too low in energy beside many of their compounds, so one that has been made can seem unstable, most of all where that element is among its competing phases. In our tests, the formation energies of CoSb, Co₂P, Zr₂Co, HfCo₂, FeGe, FeSi and Cr₃Si lay about 0.1 to 0.2 eV per atom above measured ones, but those of Pt's alloys with Cr or Fe (CrPt₃, FePt, FePt₃ and Fe₃Pt) lay about as far below.", "r²SCAN can give a metal moments that are too large, or that the real one lacks, and can choose the wrong order."], "structure": {"cell": {"a": 4.912, "c": 7.908}, "sites": [["Mg", "4f", "1/3", "2/3", 0.0659], ["Co", "6h", 0.8268, 0.6536, 0.25], ["Ge", "2a", 0, 0, 0]], "relaxed_in": "r²SCAN", "before_relaxation": {"source": "a calculated one from the Alexandria database", "space_group": "P6_3/mmc", "cell": {"a": 4.971, "c": 7.704}, "sites": [["Mg", "4f", "1/3", "2/3", 0.0666], ["Co", "6h", 0.8257, 0.6514, 0.25], ["Ge", "2a", 0, 0, 0]]}}, "values": {"formation_energy_eV_per_atom": -0.136, "energy_above_hull_meV_per_atom": 40, "cohesive_energy_eV_per_atom": 3.72, "band_gap_eV": 0.0, "states_at_fermi_level_per_eV_per_atom": 0.66, "unenhanced_sommerfeld_coefficient_mJ_per_K2_per_mol_of_atoms": 1.57, "density_g_per_cm3": 5.99, "volume_Å3_per_atom": 13.77, "magnetic_order": "antiferromagnetic", "kind_of_order_is_decided_in_this_method": true, "net_moment_μB_per_formula_unit": 0.0, "dimensions_of_bonding": 3, "is_polar": false, "nearest_neighbours_Å": {"Co–Co": 2.36, "Co–Ge": 2.47, "Mg–Co": 2.85}, "neighbours": {"Mg": "9 Co (3 at 2.85 and 6 at 2.86 Å), 3 Ge at 2.88 Å and 4 Mg (1 at 2.91 and 3 at 3.02 Å)", "Co": "4 Co (2 at 2.36 and 2 at 2.55 Å), 2 Ge at 2.47 Å and 6 Mg (2 at 2.85 and 4 at 2.86 Å) [icosahedron]", "Ge": "6 Co at 2.47 Å and 6 Mg at 2.88 Å [icosahedron]"}, "shortest_distances_of_other_pairs_Å": {"Ge–Ge": 3.95}, "lowest_mixture_of_other_formulas": [{"formula": "Mg2Ge", "space_group": "Fm-3m", "share_of_atoms": 0.5, "formation_energy_eV_per_atom": -0.351, "structure_is_from": "the Materials Project"}, {"formula": "Co", "share_of_atoms": 0.5}], "energy_above_that_mixture_meV_per_atom": 40}, "notes_on_the_results": {"notes": ["Another structure of this formula, one from Alexandria in space group R-3m, lies 13 meV per atom above the crystal."]}, "run_times": {"relaxation_and_ground_state": ["The learned potential PET-OMat, first guess at the structure, which DFT may not use (12 atoms): 14 s on 4 vCPUs (AMD EPYC).", "r²SCAN single point, 5 runs (12 atoms): from 9 s (320 k-points, light settings) to 27 s (320 k-points, spin-polarised, light settings) on 4 vCPUs (AMD EPYC), summing to 81 s.", "r²SCAN single point, 15 runs (spin-polarised): from 12 s (12 atoms, 320 k-points, light settings) to 30 s (24 atoms, 160 k-points, light settings) on 16 vCPUs (AMD EPYC), summing to 5.1 min.", "r²SCAN relaxation, 4 runs (spin-polarised): from 14 s (12 atoms, 320 k-points, 6 steps) to 45 s (24 atoms, 128 k-points, 5 steps) on 16 vCPUs (AMD EPYC), summing to 1.7 min.", "r²SCAN single point with band energies (12 atoms, 700 k-points, bands at 138 k-points, spin-polarised): 41 s on 16 vCPUs (AMD EPYC).", "Together these used 2.1 vCPU-hours."]}}